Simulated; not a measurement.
{"formula": "Ba2Ca2BiSbS", "space_group": "I4mm", "property": "piezoelectric response", "method": {"name": "r²SCAN+rVV10, from the Berry phases and stresses of strained cells, the Born charges and the vibrations at Γ, at 0 K, with the response to a field in r²SCAN", "program": "dft", "known_error": "In our tests of r²SCAN on three crystals like wurtzite, d₃₃ was 2 to 20% from the measured one, and a soft crystal's coefficients, or those whose electrons' and atoms' parts largely cancel, can be much further off."}, "notes": ["The coefficients are the independent ones of one domain, in Voigt's notation, with x along a and y in the plane of a and b. e is for a held strain, and d for a free crystal. Both change sign in the inverted crystal.", "The remaining notes are on the crystal's structure and ground state.", "The ground state's two gaps alone don't show whether spin–orbit coupling has inverted the bands.", "Without spin–orbit coupling, the gap in r²SCAN+rVV10 of a compound of Pb, Bi or Po can be far wider than the real one, as it is in PbTe and Bi₂Te₃.", "With spin–orbit coupling a gap in r²SCAN+rVV10 is usually too narrow, unless the bands are inverted, so it needn't be nearer the real one than the gap without."], "caution": "Some of these results are doubtful; see the notes after them.", "structure": {"cell": {"a": 5.241, "c": 18.062}, "sites": [["Ba", "2a", 0, 0, 0], ["Ba", "2a", 0, 0, 0.3472], ["Ca", "4b", 0, 0.5, 0.1715], ["Bi", "2a", 0, 0, 0.8003], ["Sb", "2a", 0, 0, 0.5471], ["S", "2a", 0, 0, 0.1733]], "relaxed_in": "r²SCAN+rVV10", "starting_structure": "a calculated one from the Open Quantum Materials Database"}, "values": {"largest_longitudinal_e_C_per_m2": 0.06, "largest_longitudinal_d_pC_per_N": 0.8, "largest_shear_d_pC_per_N": 0.6, "size_of_hydrostatic_d_pC_per_N": 0.6, "largest_longitudinal_g_mV_m_per_N": 5.4, "largest_thickness_coupling_k2_percent": 0.0, "largest_shear_thickness_coupling_k2_percent": 0.0, "largest_clamped_film_e31f_C_per_m2": 0.01, "largest_harvesting_figure_GPa": 0.0, "e_C_per_m2": {"e15": 0.0, "e31": 0.0, "e33": -0.06}, "d_pC_per_N": {"d15": -0.2, "d31": 0.1, "d33": -0.8}, "elastic_constants_GPa": {"C11": 90.9, "C12": 14.6, "C13": 11.7, "C33": 82.7, "C44": 16.5, "C66": 26.6}}, "ground_state": {"method": "r²SCAN+rVV10", "program": "dft", "energy_above_hull_meV_per_atom": 0, "magnetic_order": "none"}, "notes_on_the_results": {"notes": ["The longitudinal e is largest in size along c, at −0.06 C/m². Of that, −0.02 comes from the electrons with the atoms held, and −0.04 from the atoms' shifts.", "A plate's most nearly longitudinal thickness vibration has a coupling k² of under 0.1%, however the plate is cut. A shear thickness vibration's k² is under 0.1% in any cut.", "In a film that its substrate holds in the plane, the transverse coefficient e₃₁,f, which is the charge on its faces for a stretch in the plane, is up to 0.01 C/m² in size, with the film's normal along (x, y, z) = (0.90, 0.00, 0.43). The harvesting figure e₃₁,f²/ε is under 0.1 GPa.", "In size, the largest longitudinal d is 0.8 pC/N, along c. The largest voltage coefficient g of a plate with electrodes on its faces, which is d over the free crystal's permittivity, both along its normal, is 5.4 mV m/N, along c. The largest shear coefficient of any cut is 0.6 pC/N in size, with the field along any direction 39° from c, and the shear in a plane that contains the field. The hydrostatic coefficient, which is the polarisation that an equal pressure on all sides gives, is 0.6 pC/N in size. For a field along the polar axis, in whichever sense gives the larger result, the least of the three principal strain coefficients is −0.1 pC/N. That is no further from zero than its error of 0.8 pC/N, so its sign isn't settled.", "No total e here reaches 0.1 C/m², and two programs' values can differ by 0.02 C/m², so e and the figures that follow from it are rough.", "Spin–orbit coupling more than halves the gap in r²SCAN+rVV10, so these values, which leave it out, may be far off."]}, "run_times": {"this_property": ["r²SCAN+rVV10 finite-difference Γ-point phonons with their ground state (7 atoms, 147 k-points): 65 s on 16 vCPUs (AMD EPYC).", "r²SCAN DFPT permittivity and Born charges with their ground state (7 atoms, 147 k-points, 588-point k-mesh for the density and further k-points of its own for the field's response): 58 s on 16 vCPUs (AMD EPYC).", "r²SCAN+rVV10 single point with Berry-phase polarisation, 5 runs (7 atoms, 9×9×9 k-mesh): 14 to 24 s each on 16 vCPUs, summing to 1.7 min.", "Together these used 60 vCPU-minutes."]}}